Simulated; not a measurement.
{"formula": "La4ScSb5", "space_group": "I4/mmm", "property": "band gap", "method": {"name": "HSE06, without phonons or spin–orbit coupling, but for the values that name the coupling", "program": "dft", "known_error": "In our tests HSE06 closed several narrow gaps, of up to 0.3 eV, and an optical one of 0.75 eV. A zero can also be false where the real crystal has a lower symmetry."}, "structure": {"cell": {"a": 4.555, "c": 31.933}, "sites": [["La", "4e", 0, 0, 0.1979], ["La", "4e", 0, 0, 0.4023], ["Sc", "2a", 0, 0, 0], ["Sb", "2b", 0, 0, 0.5], ["Sb", "4e", 0, 0, 0.0938], ["Sb", "4e", 0, 0, 0.3002]], "relaxed_in": "r²SCAN+rVV10", "starting_structure": "a calculated one from the Alexandria database"}, "values": {"band_gap_eV": 0.0, "band_gap_with_spin_orbit_eV": 0.0}, "ground_state": {"method": "r²SCAN+rVV10", "program": "dft", "energy_above_hull_meV_per_atom": 62, "band_gap_eV": 0.0, "band_gap_with_spin_orbit_eV": 0.0, "magnetic_order": "none"}, "notes_on_the_results": {"notes": ["The valence and conduction bands overlap, by at least 0.47 eV.", "When HSE06 is made self-consistent with spin–orbit coupling, any gap is still under 0.05 eV."]}, "run_times": {"this_property": ["HSE06 single point with band energies (10 atoms, 49 k-points, bands at 4 k-points): 23 s on 16 vCPUs (AMD EPYC).", "HSE06+SOC single point with band energies (10 atoms, 49 k-points, bands at 3 k-points): 2.3 min on 32 vCPUs (AMD EPYC).", "Together these used 80 vCPU-minutes."]}}